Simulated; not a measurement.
{"formula": "Y4SnS2", "space_group": "Cmcm", "property": "relaxed structure and formation energy", "method": {"name": "r²SCAN+rVV10", "program": "dft", "known_error": "On compounds with a large volume per atom in our tests, it missed measured formation enthalpies by 0.06 eV per atom and volumes by 1.7% on average. Its competing phases and elements may have used any of our builds. Put on one zero, their energies agreed within 0.13 meV per atom in nine of ten, but about one magnetic run in fifty ended in another state."}, "notes": ["A learned potential took the relaxation's first steps, and DFT finished it. No distortion of lower symmetry was looked for, except any that an order of spins or orbitals brings, so the crystal may be unstable against one.", "The values with spin–orbit coupling rest on a further run, with no atom moved. All the others leave it out.", "The hull is built from a list of measured and predicted phases of these elements, in the same method. Most of those were relaxed by a learned potential and then loosely by DFT, which in a few left the potential's cell as it was.", "In our tests the cohesive energies of 22 transition metals missed by 0.4 eV per atom on average, and a compound carries its elements' errors in proportion.", "The states at the Fermi level are averaged over about 0.1 eV.", "A label such as Y1 counts that element's sites, in the structure's order.", "Our list of phases has no other structure of this formula, so none was compared."], "values": {"formation_energy_eV_per_atom": -1.638, "energy_above_hull_meV_per_atom": 27, "cohesive_energy_eV_per_atom": 5.49, "band_gap_eV": 0.0, "states_at_fermi_level_per_eV_per_atom": 0.71, "unenhanced_sommerfeld_coefficient_mJ_per_K2_per_mol_of_atoms": 1.68, "density_g_per_cm3": 5.15, "volume_Å3_per_atom": 24.79, "magnetic_order": "none", "formation_energy_with_spin_orbit_eV_per_atom": -1.639, "band_gap_with_spin_orbit_eV": 0.0, "states_at_fermi_level_with_spin_orbit_per_eV_per_atom": 0.71, "dimensions_of_bonding": 3, "is_polar": false, "nearest_neighbours_Å": {"Y–S": 2.67, "Y–Sn": 3.03}, "neighbours": {"Y1": "4 S at 2.77 Å and 2 Sn at 3.60 Å [YS₄ square, angles 85 to 95°]", "Y2": "2 S at 2.69 Å (142° apart) and 2 Sn at 3.03 Å", "Y3": "3 S (1 at 2.67 and 2 at 2.77 Å), 2 Sn at 3.12 Å and 1 Y at 3.51 Å", "Sn": "8 Y (2 at 3.03, 4 at 3.12 and 2 at 3.60 Å) [1 more Y at 4.17 Å]", "S": "6 Y (1 at 2.67, 1 at 2.69 and 4 at 2.77 Å) [SY₆ octahedron, angles 85 to 95°]"}, "lowest_mixture_of_other_formulas": [{"formula": "Y6S5", "space_group": "C2/m", "share_of_atoms": 0.524, "formation_energy_eV_per_atom": -2.107, "structure_is_from": "Alexandria"}, {"formula": "Y5Sn3S", "space_group": "P6_3/mcm", "share_of_atoms": 0.429, "formation_energy_eV_per_atom": -1.31, "structure_is_by_analogy": true}, {"formula": "Y", "share_of_atoms": 0.048}], "energy_above_that_mixture_meV_per_atom": 27}, "structure": {"cell": {"a": 4.082, "b": 12.821, "c": 13.264}, "sites": [["Y", "4a", 0, 0, 0], ["Y", "4c", 0, 0.4355, 0.25], ["Y", "8f", 0, 0.2663, 0.6177], ["Sn", "4c", 0, 0.1101, 0.25], ["S", "8f", 0, 0.3668, 0.0586]], "relaxed_in": "r²SCAN+rVV10", "before_relaxation": {"source": "a calculated one from the Alexandria database", "space_group": "Cmcm", "cell": {"a": 4.026, "b": 13.047, "c": 13.396}, "sites": [["Y", "4a", 0, 0, 0], ["Y", "4c", 0, 0.431, 0.25], ["Y", "8f", 0, 0.2659, 0.6166], ["Sn", "4c", 0, 0.1078, 0.25], ["S", "8f", 0, 0.3663, 0.0587]]}}, "notes_on_the_results": {"notes": ["Through its 4 S, Y1 shares edges with 4 Y, and corners with 12 Y (Y–S–Y 93 to 180°). Through its 2 S, Y2 shares corners with 10 Y (Y–S–Y 86 to 170°). Through its 3 S, Y3 shares edges with 3 Y, and corners with 9 Y (Y–S–Y 86 to 180°). That count leaves out Sn.", "The formation energy is relative to hcp Y (ferromagnetic in r²SCAN+rVV10, unlike the real metal; the moments lower that metal by about 40 meV per Y atom), grey Sn and orthorhombic S₈.", "The relaxed crystal is itself among the listed phases, one from Alexandria.", "No lower state came from starting with parallel or opposed spins."]}, "run_times": {"relaxation_and_ground_state": ["The learned potential PET-MAD, first guess at the structure, which DFT may not use (14 atoms): 9 s on 4 vCPUs (Intel Xeon).", "r²SCAN+rVV10 single point, 2 runs (14 atoms): 14 s (96 k-points, light settings) and 28 s (24 k-points, spin-polarised) on 4 vCPUs (AMD EPYC).", "r²SCAN+rVV10 single point, 10 runs: from 8 s (14 atoms, 96 k-points, spin-polarised, light settings) to 53 s (28 atoms, 48 k-points, spin-polarised, light settings) on 16 vCPUs (AMD EPYC), summing to 3.5 min.", "r²SCAN+rVV10 relaxation (14 atoms, 108 k-points, 6 steps): 15 s on 16 vCPUs (AMD EPYC).", "r²SCAN+rVV10 single point with band energies (14 atoms, 180 k-points, bands at 124 k-points): 18 s on 16 vCPUs (AMD EPYC).", "r²SCAN+rVV10 single point with density of states (14 atoms, 96 k-points, 768-point k-mesh for the density of states): 13 s on 16 vCPUs (AMD EPYC).", "r²SCAN+rVV10+SOC single point with density of states (14 atoms, 96 k-points, 768-point k-mesh for the density of states): 48 s on 16 vCPUs (AMD EPYC).", "Together these used 84 vCPU-minutes."]}}